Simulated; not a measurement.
{"formula": "Ba2La2Mn4O11", "space_group": "Cmmm", "property": "refractive index and optical absorption", "method": {"name": "r²SCAN+U by independent particles, moved to HSE06's gap, without excitons, local fields, phonons or spin–orbit coupling", "program": "dft", "known_error": "We have no test on magnets, and in our tests on 54 other crystals with direct gaps over 1.2 eV, it missed the refractive index measured below the gap by 3% on average."}, "notes": ["In a magnet one shift for all transitions is crude, and those within an ion's own shell, which colour many such crystals, are missing. r²SCAN+U misplaces the f levels of La, so the transitions from or to them are unreliable.", "HSE06 can hold up moments and open a false gap in a compound that is really a metal, as many with one d electron or a mixed valence are.", "The onsets share the error of HSE06's gap. In our tests on 44 magnetic insulators of 3d metals, HSE06 missed the measured gap, mostly an edge of absorption, by 0.7 eV on average, and was usually too wide.", "The remaining notes are on the crystal's structure and ground state.", "In our tests on oxides, the gap in r²SCAN with a U missed measured ones by 0.5 eV on average, and was about as often too wide as too narrow.", "r²SCAN+U can choose the wrong magnetic order, or give one to a crystal that really has none."], "structure": {"cell": {"a": 8.209, "b": 15.495, "c": 3.869}, "sites": [["Ba", "4e", 0.25, 0.25, 0], ["La", "4g", 0.2673, 0, 0], ["Mn", "4j", 0, 0.1195, 0.5], ["Mn", "4j", 0, 0.3748, 0.5], ["O", "2c", 0.5, 0, 0.5], ["O", "4i", 0, 0.0945, 0], ["O", "4i", 0, 0.3823, 0], ["O", "4j", 0, 0.2528, 0.5], ["O", "8q", 0.2307, 0.1072, 0.5]], "relaxed_in": "r²SCAN+U (U = 1.7 eV on Mn)", "starting_structure": "a calculated one from the Materials Project"}, "values": {"refractive_index_at_long_wavelengths": 2.35, "electronic_permittivity": 5.5, "refractive_index_at_589_nm": 2.6, "refractive_index_at_589_nm_by_polarisation": {"along a": 2.69, "along b": 2.47, "along c": 2.65}, "birefringence_at_long_wavelengths": 0.092, "birefringence_at_589_nm": 0.211, "abbe_number": null, "onset_of_direct_absorption_at_1_per_μm_eV": 2.44, "onset_above_band_gap_eV": 0.89, "onset_of_direct_absorption_at_10_per_μm_eV": 2.49, "direct_absorption_at_589_nm_per_μm": 0, "efficiency_of_an_ideal_solar_cell_0.5_μm_thick_by_direct_absorption_percent": 7.8}, "ground_state": {"method": "r²SCAN+U", "program": "dft", "energy_above_hull_meV_per_atom": 0, "magnetic_order": "antiferromagnetic"}, "notes_on_the_results": {"notes": ["Every transition is moved up by 1.21 eV, which makes the least direct gap 2.44 eV, as in HSE06. The band gap in HSE06 is 1.56 eV, and without phonons nothing is absorbed between the two.", "The transition across r²SCAN+U's least direct gap is weak: its Kane energy 2|p|²/m is 0.25 eV, as a mean over polarisations (0.67 along a, 0.00 along b and 0.06 along c). The first transition at that point whose mean Kane energy is 1 eV or more lies 2.42 eV higher. But absorption is strong just above that gap, so the transition across the least direct gap doesn't describe the edge.", "The polarisations' onsets lie close together: their spread, from where one reaches 1 per μm to where all do, is 0.04 eV.", "Up to 9 eV, the mean ε₂, smoothed, has peaks of 5.5 at 3.4 eV and 4.3 at 7.0 eV.", "The mean index rises by 0.2762 from 656 to 486 nm, for an Abbe number of 5.8, which doesn't count, since the crystal absorbs at or near those wavelengths.", "Sunlight (AM1.5G) offers 26.9 mA/cm² above the band gap of 1.56 eV, of which a film 500 nm thick on a mirror, with no reflection at its front, absorbs 6.9 by direct transitions. With only the radiative loss of a perfect absorber with that gap, a film's efficiency would be 7.8%. With so indirect a gap a real film also absorbs with a phonon's help, as silicon does, and could be far more efficient."]}, "run_times": {"this_property": ["HSE06 single point with band energies (38 atoms, 24 k-points, bands at 5 k-points, spin-polarised): 94 s on 32 vCPUs (AMD EPYC).", "r²SCAN+U single point with independent-particle optics, 2 runs (38 atoms, 200 k-points, spin-polarised): 91 s (1 k-point for the optics, 156 empty bands) and 79 min (216 empty bands) on 16 vCPUs (AMD EPYC).", "Together these used 22 vCPU-hours."]}}